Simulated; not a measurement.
{"formula": "Sb2Te2Se", "space_group": "R-3m", "property": "relaxed structure and ground state", "method": {"name": "LAK", "program": "VASP 6.6.1", "in_general": "The crystal is relaxed with density functional theory in VASP, a plane-wave PAW code, using LAK, a meta-GGA functional, with spin. DFT starts from a learned potential's guess (PET-MAD or PET-OMat) where that lies near the starting structure, and from the starting structure too where the guess goes far. A few collinear magnetic orders are tried wherever a moment survives, and the relaxation keeps the starting symmetry unless such an order lowers it. All this is at 0 K, for perfectly ordered crystals, without zero-point energy, spin–orbit coupling, a Hubbard U or long-range dispersion forces. VASP gives the energies, forces and stresses, and our own optimiser moves the atoms and the cell, with the stress corrected for the finite cutoff.", "caveats": ["Spin–orbit coupling, which is left out, may narrow or close this gap. In our tests on 257 tellurides, pooled over methods from PBE and r²SCAN to hybrids and G₀W₀, it took 0.2 eV off the gap in the median, and up to 0.6."]}, "structure": {"cell": {"a": 4.312, "c": 32.013}, "sites": [["Sb", "6c", 0, 0, 0.3912], ["Te", "6c", 0, 0, 0.2215], ["Se", "3a", 0, 0, 0]], "relaxed_in": "LAK", "starting_structure": "a measured one from the Crystallography Open Database", "before_relaxation": {"space_group": "R-3m", "cell": {"a": 4.188, "c": 29.937}, "sites": [["Sb", "6c", 0, 0, 0.3942], ["Te", "6c", 0, 0, 0.2146], ["Se", "3a", 0, 0, 0]]}}, "values": {"volume_Å3_per_atom": 34.36, "density_g_per_cm3": 5.58, "formation_energy_eV_per_atom": -0.125, "band_gap_eV": 0.44, "least_direct_gap_eV": 0.44, "magnetic_order": "none"}, "measured": ["Measured at 302 K: a = 4.188 Å and c = 29.937 Å (Anderson and Krause, Acta Crystallographica B, 1974; COD 9007591). The relaxed volume is 13.4% larger. In the measured cell, the relaxed fractional coordinates put every atom within 0.21 Å of its measured place."], "notes_on_the_results": {"notes": ["Relaxed Sb₂Te₂Se: space group R-3m, 5 atoms in the primitive cell, 34.36 Å³ per atom, 5.58 g/cm³", "Neighbours: Sb has 3 Te at 3.03 Å and 3 Se at 3.10 Å [SbTe₃Se₃ octahedron]. Te has 3 Sb at 3.03 Å. Se has 6 Sb at 3.10 Å.", "The strongest bonds, judged by their lengths, form layers, and the shortest contact between those is Te–Te at 4.30 Å.", "DFT ends in this structure both from the starting structure and from a learned potential's guess.", "Formation energy: −0.125 eV per atom, from rhombohedral Sb (space group R-3m), trigonal Te (space group P3_121) and trigonal Se (space group P3_121).", "Magnetism: no moments survive from a start with parallel spins.", "Band gap (LAK): 0.44 eV, direct, at Γ. Spin–orbit coupling, which is left out, may narrow or close this gap. In our tests on 257 tellurides, pooled over methods from PBE and r²SCAN to hybrids and G₀W₀, it took 0.2 eV off the gap in the median, and up to 0.6."]}, "run_times": {"this_calculation": ["VASP, LAK single point, 2 runs (5 atoms, 49 k-points, spin-polarised, light settings): 49 to 50 s each on 4 vCPUs (AMD EPYC).", "The learned potential PET-OMat, finite-difference Hessian to precondition DFT's relaxation, 4 runs (5 atoms): 9 to 11 s each on 4 vCPUs (AMD EPYC), summing to 41 s.", "VASP, LAK relaxation, 4 runs (5 atoms): from 2.5 min (49 k-points, 4 steps) to 4.4 min (100 k-points, 6 steps) on 4 vCPUs (AMD EPYC), summing to 14 min.", "VASP, LAK single point with band energies (5 atoms, 121 k-points, bands at 102 k-points): 3.5 min on 4 vCPUs (AMD EPYC).", "Together these used 80 vCPU-minutes."]}}